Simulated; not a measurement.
{"formula": "Y3IrZn3", "space_group": "C2/m", "property": "optical response and colour of a metal", "method": {"name": "r²SCAN", "program": "dft", "known_error": "In our tests on 21 metals, its reflectance near 633 nm missed the measured one by 4 percentage points in the median, but by 19 to 28 in copper, TiN and AuAl₂, and in an earlier test by 38 in VN."}, "notes": ["The spectrum is that of independent particles, without local fields or spin–orbit coupling. The free electrons' damping isn't calculated, but taken as 0.1 eV. The transitions between bands are smeared by 0.1 eV, and their lifetimes, which would smooth peaks and dips, are left out.", "A reflectance is a flat surface's at normal incidence, and the colour is that of its mirror reflection in daylight. They and ε are means over polarisations. The film is free-standing and has that mean ε, and the sunlight is AM1.5G. The sphere is far smaller than the wavelength, and a value for a range is a mean over photon energy.", "The lowest plasmon is taken as the first energy at which ε₁ rises through zero with an ε₂ under 2, or under 5 if that zero is sharp. The strongest peak of energy loss can lie far higher. Over 8 eV ε₁ often grazes zero, so the plasmon can be many eV wide, and another zero could have counted. Its energy hasn't been tested against measurement."], "values": {"unscreened_plasma_energy_of_free_electrons_eV": 2.95, "least_unscreened_plasma_energy_over_polarisations_eV": 2.07, "polarisation_of_plasmon_and_onset": "in the direction in which the crystal conducts best", "lowest_plasmon_eV": 13.21, "interband_onset_eV": null, "reflectance_percent": {"450 nm": 46, "550 nm": 52, "633 nm": 55, "650 nm": 55}, "permittivity_at_633_nm": {"ε1": -4.4, "ε2": 15}, "interband_ε2": {"0.5 eV": 83, "0.75 eV": 49, "1 eV": 37, "1.25 eV": 25, "1.5 eV": 18, "2 eV": 14, "3 eV": 9.9, "5 eV": 5.3}, "plasmonic_quality_−ε1/ε2_at_633_nm": 0.3, "colour_CIELAB": {"L*": 78, "a*": 0, "b*": 6, "C*": 6}, "sunlight_absorbed_by_an_opaque_piece_percent": 40, "daylight_through_a_10_nm_film_percent": 33, "width_of_hyperbolic_range_eV": 0.0, "absorption_of_a_small_sphere_in_water_um2_per_um3": {"400 to 700 nm": 22, "700 to 1350 nm": 6.4}, "mean_interband_ε2_from_800_to_2500_nm": 38}, "structure": {"cell": {"a": 10.677, "b": 3.944, "c": 15.058, "beta": 105.86}, "sites": [["Y", "4i", 0.0246, 0, 0.3845], ["Y", "4i", 0.1175, 0, 0.9218], ["Y", "4i", 0.2393, 0, 0.2406], ["Ir", "4i", 0.2754, 0, 0.6261], ["Zn", "4i", 0.343, 0, 0.4657], ["Zn", "4i", 0.3999, 0, 0.9246], ["Zn", "4i", 0.4779, 0, 0.773]], "relaxed_in": "r²SCAN", "starting_structure": "a calculated one from the Alexandria database"}, "ground_state": {"method": "r²SCAN", "program": "dft", "energy_above_hull_meV_per_atom": 76, "magnetic_order": "none"}, "notes_on_the_results": {"notes": ["The free electrons' plasma energy is 2.95 eV (3.9 along b, 2.6 at 30° from c and 2.1 at 46° from a). The plasmon is given for light polarised in the direction in which the crystal conducts best. With the transitions between bands, the lowest plasmon lies at 13.21 eV, where that polarisation's ε₁ rises through zero and ε₂, with the free electrons' part, is 0.62.", "For light polarised in the direction in which the crystal conducts best, the ε₂ of the transitions between bands is already over 1 at 0.3 eV, the lowest energy that is looked at, so no onset is given. A clear window, in which it stays under 1 just above the plasmon, is looked for only where the plasmon lies under 5 eV.", "At 633 nm, by axis, ε is −7.6 + 19i along b, −5.9 + 14i nearly perpendicular to the bc plane and 0.36 + 12i at 6° from c. Depending on the polarisation, the reflectance runs from 45 to 62%, a contrast of 17 points.", "The absorption of a small sphere of it in water has no strong, clear peak between 0.5 and 5 eV, but rises to 74 μm² per μm³ by 5 eV. The sphere's plasmon needs ε₁ near −3.5 and a small ε₂.", "From 1.93 eV to 3.59 eV, ε₁ is negative for one polarisation and positive for another, and that is the widest of several such stretches. But to count as hyperbolic it has to be larger in size than ε₂ in both, and no such range is 0.05 eV wide. Within that stretch it comes nearest at 2.80 eV, where ε is −4.3 + 10i along b and 3.5 + 11i along c."]}, "run_times": {"this_property": ["r²SCAN single point with independent-particle optics (14 atoms, 225 k-points, 216 bands, k·p interpolation between the k-points): 1.9 min on 16 vCPUs (Intel Xeon)."]}}